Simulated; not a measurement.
{"formula": "Au7In2SnBi2", "space_group": "C2/m", "property": "plasma frequency and Fermi velocity", "method": {"name": "r²SCAN", "program": "The DFT code and BoltzTraP2 26.3.1", "known_error": "In our tests on 28 metals, its plasma frequencies missed the measured ones by 13% in the median and were mostly too high, most of all in the magnets Fe and FeSn, at 1.7 and 2.6 times the measured."}, "notes": ["BoltzTraP2 interpolated the bands from 4467 irreducible k-points. The sums over the Fermi surface are at 300 K, without spin–orbit coupling. The plasma frequency is Drude's, unscreened. All electrons are taken to have one mean free path λ, which isn't calculated. Correlations that make electrons heavier are left out."], "values": {"plasma_frequency_eV": 5.63, "rms_fermi_velocity_1e5_m_per_s": 8.35, "resistivity_times_mean_free_path_1e-16_ohm_m2": 13.9, "lowest_plasma_frequency_eV": 3.24, "highest_plasma_frequency_eV": 6.76, "resistivity_times_mean_free_path_along_best_axis_1e-16_ohm_m2": 10.1, "resistivity_times_mean_free_path_along_worst_axis_1e-16_ohm_m2": 35.8}, "structure": {"cell": {"a": 6.016, "b": 5.858, "c": 15.856, "beta": 94.78}, "sites": [["Au", "2a", 0, 0, 0], ["Au", "4i", 0.1182, 0, 0.424], ["Au", "8j", 0.2109, 0.2489, 0.8609], ["In", "4i", 0.0668, 0, 0.2549], ["Sn", "2b", 0, 0.5, 0], ["Bi", "4i", 0.3846, 0, 0.5875]], "relaxed_in": "r²SCAN", "starting_structure": "a calculated one from the Alexandria database"}, "ground_state": {"method": "r²SCAN", "program": "dft", "energy_above_hull_meV_per_atom": 106, "magnetic_order": "none"}, "notes_on_the_results": {"notes": ["The plasma frequency is 6.76 eV along b, 6.22 at 2° from a and 3.24 at 2° from the normal to the ab plane, with a root mean square of 5.63. On their own k-mesh, these sums have 0.40 states per eV and atom at the Fermi level.", "The resistivity times λ is 10.1 × 10⁻¹⁶ Ω m² along b, 11.4 at 2° from the normal to the bc plane and 35.8 at 2° from c, with a harmonic mean of 13.9."]}, "run_times": {"this_property": ["r²SCAN single point with band energies, 14 runs (12 atoms, 192 k-points): from 15 s (bands at 86 k-points) to 1.7 min (bands at 765 k-points) on 16 vCPUs, summing to 9.8 min.", "BoltzTraP2, band interpolation and Boltzmann transport, 4 runs (12 atoms, 9 bands): from 5 s (86 irreducible k-points) to 15 s (1,531 irreducible k-points) on 4 vCPUs (AMD EPYC), summing to 34 s.", "BoltzTraP2, band interpolation and Boltzmann transport (12 atoms, 9 bands, 4,467 irreducible k-points): 54 s on 32 vCPUs (Intel Xeon).", "Together these used 3.1 vCPU-hours."]}}